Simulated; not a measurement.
{"material": "amorphous SiO₂/largely crystalline HfO₂ with an oxide layer of 75% Dy and 25% Lu", "family": "dipole layers between amorphous silica and largely crystalline hafnia", "design": {"dopant": "Dy", "codopant": "Lu", "share": 25}, "added_cations_1e14_per_cm2": {"Dy": 5.44, "Lu": 1.81}, "method": "Learned potentials made this structure. NEP89 quenched the two films, and PET-MAD relaxed them, and then, with every mass set to 25 u, melted the middle of the stack at 5000 K, held it at 3200 K for 4.5 ps, cooled it to 1400 K in 9 ps and then to 100 K, and relaxed it. r²SCAN in our DFT code at 500 eV (PAW, Γ point, dipole correction) then relaxed it for up to 12 steps, towards 0.12 eV/Å. Atoms tagged 0 stayed where the potentials put them, and those tagged 2 moved as one body. The undoped stacks' and crystalline oxides' values were calculated beforehand in our DFT code, with the same PAW files. A threshold shift is the vacuum step of a blank, which is the same stack with a layer of HfO₂, less this stack's. The learned potential is poor for open 4f shells, so it melted Y in place of Dy, and only the DFT relaxation tells the two apart. There Dy is trivalent, with its 4f electrons held in the core, so their levels are left out of the gap.", "check_against_measurements": "This method missed its check: for six elements, differences between mean shifts were 0.32 V off, where 0.25 was allowed and predicting no change gives 0.44. That supports a large change's direction, and not its size. The other quantities are unchecked. Measured with Dy alone, in other stacks: about −0.25 V from a 1 nm cap, of which an unknown share reached the interface (Van Elshocht et al., Journal of Vacuum Science and Technology B 27, 209, 2009). No measured shift was compared for Lu.", "limits": "There is no silicon channel, gate metal or fixed charge, and the layer was put at the interface by hand. The potentials have no explicit long-range electrostatics. PET-MAD's energies favour large dipoles more than r²SCAN's do, so it probably exaggerates differences between layers. The slab's free faces can set its gap. The melt's height is fixed by an assumed volume for each oxide, which the added thickness mostly repeats.", "note": "This is one small glass. Its step scatters from glass to glass by 0.6 to 1.2 V, depending on the layer, so only the mean of many is a prediction. A state's shares are as our DFT code divides it among the atoms, and another division would give other shares.", "caution": "Some of these results are doubtful; see the notes after them.", "zero_of_the_shifts": "The blank only adds HfO₂ to HfO₂, which should shift nothing, yet its vacuum step lies 0.26 ± 0.05 V from that of the stack with no layer, for an unknown cause. So the zero of these shifts is unsure by about that much, and those from the blank were mostly more negative than the measured ones.", "threshold_shift_of_all_cells_V": {"mean": -0.38, "standard_error": 0.07, "cells": 128, "mean_from_the_stack_with_no_layer": -0.116}, "r2SCAN": {"vacuum_step_hafnia_less_silica_eV": 0.331, "slab_gap_eV": 3.601, "highest_filled_state_shares": {"O": 0.95, "Si": 0.0, "Hf": 0.04, "Dy": 0.0, "Lu": 0.0}, "lowest_empty_state_shares": {"O": 0.62, "Si": 0.15, "Hf": 0.15, "Dy": 0.06, "Lu": 0.02}, "threshold_shift_V": -1.215, "largest_force_left_eV_per_angstrom": 0.075, "dopants": {"Dy": {"effective_coordination_number": 5.23, "oxygen_bond_angstrom": 2.265, "share_of_its_oxygens_on_Si": 0.19, "share_of_its_oxygens_on_Hf": 0.81}, "Lu": {"effective_coordination_number": 5.67, "oxygen_bond_angstrom": 2.228, "share_of_its_oxygens_on_Si": 0.17, "share_of_its_oxygens_on_Hf": 0.75}}, "Si_O_Si_bridges": 45, "oxygens_on_one_Si": 6, "O_O_bonds": 0}, "structure_from_the_learned_potentials": {"cell_angstrom": [10.5, 10.5, 29.0], "elements": "O Si O O O O Si O O O Si O O Si O O Si Si Si O O Si O O O Si Si O Si O O O Si O O Si Si O O Si O Si O Si O O O O Si Si O O Si O O Si O O Si O O O O O O O Si O O O Si O O O Hf O O O O O Hf O O Hf O O Hf O O O Hf O O O Hf O O O Hf O Hf O O O O O O O O O O O Hf O O Hf Hf Hf O O Hf O O Hf Hf Hf Hf Hf Hf Hf O O O Hf Hf Hf O O O O O O Hf O Dy Dy O Dy Dy O Dy O O O O Dy O O O O Lu Lu O O", "tags": "01001000101100110111010010110011010010011000100000010010000101110110111111221222111211221221211221211122211212222211212222212122211111112111121211111111111111111111", "positions_angstrom": [[7.891, 5.193, 6.367], [9.156, 1.345, 10.64], [6.822, 0.282, 8.096], [1.609, 0.13, 8.047], [1.937, 1.53, 10.275], [0.536, 1.276, 5.925], [8.693, 3.921, 7.031], [8.406, 7.182, 8.068], [1.333, 6.258, 12.06], [0.491, 7.145, 7.96], [9.175, 4.694, 10.108], [7.797, 1.76, 9.901], [2.058, 3.404, 5.417], [9.74, 7.282, 9.007], [9.504, 6.257, 10.193], [7.09, 8.959, 9.987], [4.563, 2.6, 8.305], [1.592, 5.028, 11.113], [3.91, 3.048, 11.35], [8.676, 5.857, 13.48], [5.439, 8.671, 7.8], [8.401, 8.908, 10.905], [3.94, 5.146, 5.278], [1.858, 6.798, 5.687], [5.232, 5.541, 9.782], [4.308, 0.776, 5.977], [6.135, 5.05, 11.081], [2.634, 9.699, 11.288], [6.03, 9.64, 8.95], [7.02, 7.79, 5.894], [6.892, 7.168, 14.706], [4.921, 9.061, 12.306], [7.302, 1.797, 8.363], [9.662, 8.636, 9.9], [4.41, 7.724, 5.532], [0.564, 7.515, 6.364], [7.433, 6.898, 13.192], [9.622, 7.086, 5.736], [4.414, 2.258, 5.228], [2.338, 0.73, 11.603], [1.539, 7.614, 15.933], [1.221, 1.483, 8.849], [6.127, 2.892, 8.403], [3.434, 6.524, 6.014], [5.286, 3.807, 11.768], [3.928, 3.719, 7.351], [5.436, 10.142, 5.619], [4.317, 1.161, 7.568], [8.194, 6.815, 6.488], [3.628, 3.622, 5.762], [8.135, 2.38, 7.079], [2.507, 5.415, 9.8], [0.884, 2.815, 6.346], [3.536, 6.479, 7.624], [10.167, 1.326, 9.37], [1.424, 10.497, 6.425], [8.848, 4.271, 8.591], [2.868, 0.084, 5.689], [5.616, 8.594, 6.183], [9.403, 2.19, 11.944], [0.703, 9.109, 6.106], [6.319, 6.212, 12.192], [3.704, 1.586, 12.123], [4.807, 10.107, 9.881], [10.112, 3.799, 6.258], [3.979, 2.787, 9.776], [3.792, 6.289, 9.263], [1.507, 2.741, 7.862], [7.727, 4.491, 10.894], [8.141, 8.12, 12.297], [4.108, 9.044, 10.95], [3.839, 7.688, 10.081], [4.287, 10.379, 17.41], [6.983, 0.687, 20.212], [10.098, 0.653, 22.243], [8.351, 10.037, 21.956], [6.426, 0.15, 15.098], [6.599, 9.715, 23.767], [8.349, 7.313, 21.764], [8.346, 2.064, 21.756], [0.277, 3.499, 17.916], [7.871, 3.697, 15.105], [4.32, 8.724, 15.317], [4.848, 8.568, 23.345], [10.044, 9.23, 18.229], [9.381, 4.98, 17.274], [1.347, 8.569, 23.348], [1.347, 4.791, 21.958], [9.109, 10.165, 15.362], [4.847, 10.038, 21.953], [8.347, 3.314, 23.342], [4.27, 2.433, 18.142], [8.348, 4.788, 21.956], [9.996, 6.367, 20.066], [8.345, 5.786, 18.985], [3.099, 2.022, 23.712], [3.102, 7.273, 23.721], [9.96, 1.889, 14.49], [6.598, 5.902, 22.247], [7.154, 0.095, 17.696], [9.928, 0.123, 13.513], [9.419, 7.178, 15.729], [4.846, 4.79, 21.957], [6.594, 7.274, 23.715], [6.597, 2.022, 23.71], [1.439, 1.734, 18.624], [1.656, 10.185, 17.009], [4.844, 7.315, 21.761], [3.12, 10.22, 20.035], [4.846, 2.064, 21.756], [10.094, 2.021, 23.715], [1.347, 10.039, 21.955], [3.097, 0.653, 22.241], [1.344, 7.317, 21.766], [9.871, 0.498, 20.095], [8.469, 2.126, 19.573], [8.349, 8.567, 23.347], [10.351, 8.829, 16.259], [3.096, 9.715, 23.768], [1.344, 2.066, 21.758], [4.846, 3.314, 23.342], [10.099, 9.714, 23.772], [10.095, 7.272, 23.724], [1.114, 10.33, 19.139], [10.097, 5.904, 22.25], [1.426, 6.516, 19.552], [1.346, 3.317, 23.344], [6.6, 0.651, 22.24], [3.096, 5.905, 22.249], [3.045, 8.598, 16.802], [9.309, 1.999, 17.71], [3.312, 6.258, 20.162], [9.444, 3.824, 19.584], [8.032, 5.57, 15.867], [4.138, 8.342, 19.845], [5.557, 0.828, 18.755], [6.597, 4.463, 23.77], [5.831, 9.186, 19.426], [1.559, 2.988, 16.374], [6.718, 5.311, 17.333], [6.669, 5.526, 20.067], [10.097, 4.462, 23.772], [2.855, 1.51, 17.054], [3.096, 4.463, 23.772], [6.225, 8.79, 16.562], [5.327, 4.426, 18.764], [7.866, 7.581, 18.24], [1.602, 2.676, 14.247], [4.658, 10.416, 14.035], [0.146, 4.195, 10.7], [0.471, 6.688, 14.021], [2.043, 8.279, 18.839], [3.27, 1.403, 15.063], [6.702, 2.709, 18.756], [1.529, 4.963, 18.432], [8.022, 1.484, 16.028], [0.446, 4.477, 14.051], [8.923, 10.381, 11.485], [2.561, 3.85, 11.86], [0.347, 8.986, 13.973], [8.122, 9.324, 19.461], [9.129, 3.706, 13.414], [1.255, 0.888, 12.78], [4.415, 7.629, 17.907]]}, "structure_after_r2SCAN": {"cell_angstrom": [10.5, 10.5, 29.0], "elements": "O Si O O O O Si O O O Si O O Si O O Si Si Si O O Si O O O Si Si O Si O O O Si O O Si Si O O Si O Si O Si O O O O Si Si O O Si O O Si O O Si O O O O O O O Si O O O Si O O O Hf O O O O O Hf O O Hf O O Hf O O O Hf O O O Hf O O O Hf O Hf O O O O O O O O O O O Hf O O Hf Hf Hf O O Hf O O Hf Hf Hf Hf Hf Hf Hf O O O Hf Hf Hf O O O O O O Hf O Dy Dy O Dy Dy O Dy O O O O Dy O O O O Lu Lu O O", "tags": "01001000101100110111010010110011010010011000100000010010000101110110111111221222111211221221211221211122211212222211212222212122211111112111121211111111111111111111", "positions_angstrom": [[7.891, 5.193, 6.367], [9.177, 1.367, 10.583], [6.822, 0.282, 8.096], [1.609, 0.13, 8.047], [1.933, 1.516, 10.264], [0.536, 1.276, 5.925], [8.693, 3.921, 7.031], [8.406, 7.182, 8.068], [1.394, 6.302, 11.934], [0.491, 7.145, 7.96], [9.203, 4.698, 10.1], [7.787, 1.757, 9.894], [2.058, 3.404, 5.417], [9.74, 7.282, 9.007], [9.472, 6.272, 10.195], [7.104, 8.964, 9.965], [4.563, 2.6, 8.305], [1.643, 5.029, 11.055], [3.936, 3.055, 11.33], [8.752, 5.886, 13.333], [5.439, 8.671, 7.8], [8.427, 8.95, 10.866], [3.94, 5.146, 5.278], [1.858, 6.798, 5.687], [5.296, 5.541, 9.723], [4.308, 0.776, 5.977], [6.181, 5.059, 11.042], [2.666, 9.673, 11.252], [6.03, 9.64, 8.95], [7.02, 7.79, 5.894], [6.984, 7.189, 14.616], [5.004, 9.054, 12.233], [7.302, 1.797, 8.363], [9.681, 8.659, 9.86], [4.41, 7.724, 5.532], [0.564, 7.515, 6.364], [7.508, 6.925, 13.11], [9.622, 7.086, 5.736], [4.414, 2.258, 5.228], [2.38, 0.704, 11.571], [1.691, 7.617, 15.796], [1.221, 1.483, 8.849], [6.127, 2.892, 8.403], [3.434, 6.524, 6.014], [5.304, 3.836, 11.728], [3.928, 3.719, 7.351], [5.436, 10.142, 5.619], [4.317, 1.161, 7.568], [8.194, 6.815, 6.488], [3.628, 3.622, 5.762], [8.135, 2.38, 7.079], [2.587, 5.362, 9.755], [0.884, 2.815, 6.346], [3.536, 6.479, 7.624], [10.151, 1.324, 9.288], [1.424, 10.497, 6.425], [8.848, 4.271, 8.591], [2.868, 0.084, 5.689], [5.616, 8.594, 6.183], [9.49, 2.277, 11.807], [0.703, 9.109, 6.106], [6.384, 6.255, 12.105], [3.748, 1.572, 12.051], [4.797, 10.113, 9.848], [10.112, 3.799, 6.258], [3.969, 2.789, 9.757], [3.843, 6.271, 9.246], [1.507, 2.741, 7.862], [7.754, 4.467, 10.873], [8.194, 8.186, 12.264], [4.137, 9.025, 10.922], [3.877, 7.668, 10.057], [4.49, 10.439, 17.15], [7.162, 0.714, 19.957], [10.299, 0.701, 21.97], [8.552, 10.085, 21.683], [6.637, 0.227, 14.847], [6.8, 9.763, 23.495], [8.55, 7.361, 21.491], [8.547, 2.112, 21.484], [0.451, 3.537, 17.732], [7.933, 3.735, 14.971], [4.49, 8.754, 15.138], [5.049, 8.616, 23.072], [10.286, 9.169, 18.135], [9.5, 5.005, 17.08], [1.548, 8.617, 23.076], [1.548, 4.839, 21.686], [9.266, 10.18, 15.32], [5.048, 10.086, 21.68], [8.548, 3.363, 23.07], [4.405, 2.484, 17.947], [8.55, 4.836, 21.684], [10.203, 6.409, 19.814], [8.546, 5.809, 18.8], [3.3, 2.07, 23.439], [3.304, 7.322, 23.448], [10.025, 1.912, 14.365], [6.799, 5.95, 21.974], [7.32, 0.141, 17.489], [9.977, 0.087, 13.469], [9.553, 7.192, 15.555], [5.047, 4.838, 21.684], [6.796, 7.322, 23.443], [6.798, 2.071, 23.437], [1.602, 1.791, 18.424], [1.824, 10.223, 16.836], [5.045, 7.363, 21.488], [3.384, 10.358, 19.756], [5.047, 2.112, 21.484], [10.295, 2.069, 23.442], [1.548, 10.087, 21.683], [3.298, 0.701, 21.968], [1.546, 7.365, 21.493], [10.048, 0.555, 19.839], [8.623, 2.162, 19.328], [8.55, 8.615, 23.074], [10.485, 8.806, 16.158], [3.298, 9.763, 23.496], [1.545, 2.114, 21.486], [5.047, 3.363, 23.069], [10.3, 9.762, 23.499], [10.296, 7.32, 23.452], [1.322, 10.39, 18.967], [10.298, 5.953, 21.977], [1.627, 6.585, 19.297], [1.547, 3.365, 23.072], [6.801, 0.7, 21.968], [3.298, 5.953, 21.976], [3.211, 8.641, 16.599], [9.493, 2.046, 17.498], [3.519, 6.278, 19.881], [9.604, 3.862, 19.373], [8.116, 5.596, 15.728], [4.344, 8.389, 19.627], [5.687, 0.888, 18.552], [6.798, 4.511, 23.497], [6.025, 9.207, 19.144], [1.707, 3.024, 16.189], [6.794, 5.354, 17.148], [6.848, 5.567, 19.837], [10.298, 4.51, 23.5], [3.013, 1.549, 16.857], [3.297, 4.511, 23.499], [6.365, 8.812, 16.494], [5.445, 4.483, 18.588], [8.056, 7.606, 18.006], [1.668, 2.688, 14.104], [4.814, 10.476, 13.929], [0.212, 4.23, 10.595], [0.597, 6.701, 13.942], [2.301, 8.372, 18.675], [3.4, 1.458, 14.875], [6.851, 2.745, 18.503], [1.692, 5.028, 18.184], [8.131, 1.542, 15.873], [0.532, 4.509, 13.927], [8.952, 10.422, 11.43], [2.581, 3.844, 11.836], [0.463, 8.998, 13.87], [8.323, 9.347, 19.276], [9.208, 3.74, 13.314], [1.29, 0.861, 12.722], [4.606, 7.682, 17.676]]}, "notes_on_the_results": {"known_limit": "Where our DFT code holds a lanthanide's 4f shell in the core, it uses pslibrary's PAW files with an added f projector. That projector was set by agreement with VASP, so a repeat in VASP isn't wholly independent. "}, "run_times": ["melt and quench of 2 cells with the learned potential PET-MAD, 64 runs (164 atoms): 1,991 to 6,834 s each on 4 vCPUs (AMD EPYC, Intel Xeon).", "r²SCAN relaxation in our DFT code, 128 runs (164 atoms): 151 to 884 s each on 16 vCPUs (AMD EPYC, Intel Xeon).", "HSE06 single point in our DFT code, 4 runs (164 atoms): 485 to 964 s each on 16 vCPUs (AMD EPYC, Intel Xeon)."]}